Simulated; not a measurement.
{"formula": "LaAu5Si2", "space_group": "Immm", "property": "Bader charges", "method": {"name": "r²SCAN, with Bader's analysis of the density", "program": "our DFT code", "known_error": "In our tests on over 100 crystals, our DFT code's and VASP's mean charges of an element differed by 0.01 e in the median, and by about 0.3 e at most, in perchlorates, where our DFT code's match a calculation with all the electrons."}, "notes": ["Sites are numbered by element in the order of the structure's list, and are given only where an element's atoms differ by 0.05 e or more.", "A Bader charge is not an oxidation state: in a salt it's usually smaller, and in an alloy it also counts how the atoms share the space.", "Our own script averages the atoms' charges, and gives any maximum of the density on a bond between two like atoms of a non-metal or metalloid to those atoms.", "Electrons between the atoms, as in an electride, count as an atom's unless the density has a maximum there.", "The values leave out spin–orbit coupling."], "structure": {"cell": {"a": 4.334, "b": 7.145, "c": 10.016}, "sites": [["La", "2a", 0, 0, 0], ["Au", "2d", 0.5, 0, 0.5], ["Au", "8l", 0, 0.2002, 0.3535], ["Si", "4j", 0.5, 0, 0.2543]], "relaxed_in": "r²SCAN", "starting_structure": "a calculated one from the Alexandria database"}, "values": {"mean_charges_e": {"La": 1.75, "Au": -0.65, "Si": 0.76}, "charges_of_unlike_sites_e": {"Au1": -0.54, "Au2": -0.68}, "mean_basin_volumes_Å3": {"La": 22.0, "Au": 21.5, "Si": 12.8}}, "ground_state": {"method": "r²SCAN", "program": "our DFT code", "energy_above_hull_meV_per_atom": 34, "magnetic_order": "none"}, "run_times": {"this_property": ["Our DFT code, r²SCAN single point with Bader charges (8 atoms, 576 k-points): 35 s on 4 vCPUs (AMD EPYC)."]}}